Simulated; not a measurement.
{"formula": "BaMg2Sb2", "space_group": "P-3m1", "property": "Seebeck coefficient against doping and temperature", "of": {"carriers": "electrons"}, "method": {"name": "Boltzmann equation at a constant relaxation time, on HSE06's bands with spin–orbit coupling, as our own script fitted them to its levels and r²SCAN's", "program": "The DFT code and BoltzTraP2 26.3.1", "known_error": "In our tests on 16 doped crystals with gaps under 1 eV in r²SCAN, it missed 66 measured coefficients by 20 μV/K in the median, and nine in ten by under 70. Our checks add no k-points between the lines that a note describes, so a value can occasionally be off by several times what they show, above all where many bands cross near an edge, as in a supercell."}, "notes": ["Each mass is that of one parabolic band with as many electrons and the same conductivity or Seebeck coefficient.", "The values without an axis are for grains of all orientations side by side.", "While one sign of carrier conducts, the coefficient depends on how the relaxation time changes with energy, and not on its length. The second set of values has scattering in proportion to the density of states, which in doped crystals missed measurements by more, nearly always falling short, and sometimes had the wrong sign.", "The highest power factor is sought among the dopings of 10¹⁷ to 10²¹ per cm³ that give the coefficient the carriers' own sign, and leave the Fermi level within 0.5 eV of the gap.", "Doping only moves the Fermi level in the static crystal's bands, which is crude at 10²¹ per cm³. Phonon drag and polarons are left out, and whether the crystal can be so doped or so heated isn't calculated.", "The remaining notes are on the crystal's structure and ground state.", "Without spin–orbit coupling, a narrow gap in r²SCAN+rVV10 of a compound of Sb, Te, Hg or Tl can be too wide as well as too narrow.", "With spin–orbit coupling a gap in r²SCAN+rVV10 is usually too narrow, so it needn't be nearer the real one than the gap without."], "caution": "The crystal's structure or ground state is in some doubt; see the notes after the results.", "structure": {"cell": {"a": 4.773, "c": 8.145}, "sites": [["Ba", "1a", 0, 0, 0], ["Mg", "2d", "1/3", "2/3", 0.3764], ["Sb", "2d", "1/3", "2/3", 0.7316]], "relaxed_in": "r²SCAN+rVV10", "starting_structure": "a measured one from the Crystallography Open Database"}, "values": {"net_doping_per_cm3": [1e+18, 1e+19, 1e+20, 1e+21], "seebeck_coefficient_microvolt_per_K": {"300 K": [-515, -318, -140, -36], "600 K": [-606, -408, -218, -69], "900 K": [-652, -460, -266, -97]}, "seebeck_coefficient_with_scattering_by_density_of_states_microvolt_per_K": {"300 K": [-467, -272, -101, -20], "600 K": [-554, -357, -169, -44], "900 K": [-592, -409, -217, -68]}, "seebeck_coefficient_by_axis_microvolt_per_K": {"a": {"300 K": [-515, -319, -140, -38], "600 K": [-607, -409, -219, -71], "900 K": [-655, -462, -268, -99]}, "c": {"300 K": [-510, -314, -135, -5], "600 K": [-592, -394, -201, -24], "900 K": [-600, -431, -235, -46]}}, "conductivity_over_relaxation_time_1e18_per_ohm_m_s": {"300 K": [0.083, 0.82, 8.0, 65], "600 K": [0.077, 0.77, 7.6, 63], "900 K": [0.073, 0.72, 7.1, 61]}, "conductivity_over_relaxation_time_by_axis_1e18_per_ohm_m_s": {"a": {"300 K": [0.11, 1.1, 11, 92], "600 K": [0.11, 1.1, 11, 90], "900 K": [0.1, 1.0, 10, 87]}, "c": {"300 K": [0.018, 0.18, 1.7, 10], "600 K": [0.016, 0.16, 1.5, 8.9], "900 K": [0.014, 0.14, 1.3, 7.9]}}, "undoped_seebeck_coefficient_microvolt_per_K": {"600 K": -140, "900 K": -116}, "undoped_seebeck_coefficient_with_scattering_by_density_of_states_microvolt_per_K": {"600 K": 422, "900 K": 238}, "undoped_seebeck_coefficient_by_axis_microvolt_per_K": {"a": {"600 K": -302, "900 K": -243}, "c": {"600 K": 637, "900 K": 491}}, "undoped_conductivity_over_relaxation_time_1e18_per_ohm_m_s": {"600 K": 0.00011, "900 K": 0.0088}, "undoped_conductivity_over_relaxation_time_by_axis_1e18_per_ohm_m_s": {"a": {"600 K": 0.00014, "900 K": 0.011}, "c": {"600 K": 5.9e-05, "900 K": 0.0045}}, "undoped_carriers_of_each_sign_per_cm3": {"600 K": 800000000000000.0, "900 K": 6.7e+16}, "fermi_level_above_the_conduction_band_bottom_eV": {"300 K": [-0.09, -0.03, 0.05, 0.27], "600 K": [-0.24, -0.12, 0.02, 0.26], "900 K": [-0.41, -0.23, -0.03, 0.25]}, "conductivity_mass_in_electron_masses": {"300 K": [0.34, 0.34, 0.35, 0.43], "600 K": [0.36, 0.37, 0.37, 0.45], "900 K": [0.39, 0.39, 0.4, 0.46]}, "seebeck_mass_in_electron_masses": {"300 K": [1.2, 1.2, 1.2, 1.2], "600 K": [1.2, 1.2, 1.2, 1.2], "900 K": [1.2, 1.2, 1.2, 1.2]}, "highest_power_factor_over_relaxation_time_1e10_W_per_m_K2_s": {"300 K": 16, "600 K": 41, "900 K": 67}, "doping_at_that_power_factor_per_cm3": {"300 K": 1e+20, "600 K": 3e+20, "900 K": 4e+20}, "seebeck_coefficient_at_that_power_factor_microvolt_per_K": {"300 K": -132, "600 K": -144, "900 K": -155}, "gap_of_these_bands_eV": 1.14}, "ground_state": {"method": "r²SCAN+rVV10", "program": "dft", "energy_above_hull_meV_per_atom": 0, "magnetic_order": "none"}, "notes_on_the_results": {"notes": ["The bands are r²SCAN's, corrected by a fit to HSE06's own levels at 48 k-points. Near the edges the fit misses a point that is left out of it by about 2 meV, on average.", "The bands have a gap of 1.14 eV, against a gap of 0.99 eV in r²SCAN with spin–orbit coupling.", "Within 0.3 eV of their bottom, the conduction bands have minima at M (3 valleys). Valleys with a barrier of under 15 meV between them count as one. Where two bands cross, the interpolation can make the crossing look like a valley.", "The sums count the calculated bands' states within 1.2 eV of the band edges, with BoltzTraP2's limit on the Fermi function's argument (fd._FD_XMAX) set to 60. For the second set, our script finds the mean squared velocity at each energy in bins of 0.005 meV, on up to eight randomly shifted k-meshes.", "BoltzTraP2 interpolated the bands from 1,760 k-points that symmetry leaves distinct, and misses further points near the edges by about 1 meV. The crystal's lattice planes lie up to 8.1 Å apart, so each k-point near a band edge was put on a line of 16 across the zone, at right angles to those planes. As a check, the sums were repeated with lines of half as many, and with a Fourier series that is smoother from one line to the next, each time with other random shifts. That changes the given tables of Seebeck coefficients and conductivities by 1% or less, with a coefficient's size taken as at least 86 μV/K and at most 500.", "At 900 K and light doping, the undoped crystal's own electrons and holes shrink the second set's values. Those values then hang on the gap.", "The undoped values hang on the gap, and the coefficient above all on the assumption that electrons and holes have the same relaxation time. At 600 and 900 K the two sets disagree even in its sign, so the bands alone don't settle it. At 600 and 900 K they hold only for a perfect crystal, since a real one's defects can outnumber so few carriers. At 300 K so few carriers cross the gap that they aren't given.", "The remaining notes are on the crystal's structure and ground state.", "Learned potentials relaxed some other structures of this formula and put them higher, and DFT didn't calculate them, so one may still be lower."]}, "run_times": {"this_property": ["r²SCAN single point, 2 runs (5 atoms): 6 s (75 k-points) and 9 s (288 k-points) on 4 vCPUs.", "r²SCAN single point with band energies, 3 runs (5 atoms, 75 k-points): from 7 s (bands at 18 k-points) to 12 s (bands at 68 k-points) on 4 vCPUs (AMD EPYC), summing to 30 s.", "r²SCAN+SOC single point with band energies, 11 runs (5 atoms, 75 k-points): from 10 s (bands at 38 k-points) to 23 s (bands at 213 k-points) on 16 vCPUs, summing to 3.3 min.", "r²SCAN+SOC single point with band energies, 2 runs (5 atoms, 75 k-points): 14 s (bands at 9 k-points) and 16 s (bands at 24 k-points) on 4 vCPUs (AMD EPYC).", "Gaussian-process model of a hybrid's correction to the bands, 3 runs: 1 s each on 4 vCPUs (AMD EPYC), summing to 3 s.", "HSE06+SOC single point with band energies, 2 runs (5 atoms, 48 k-points, light settings): 53 s (bands at 17 k-points) and 62 s (bands at 22 k-points) on 16 vCPUs (AMD EPYC).", "BoltzTraP2, band interpolation and Boltzmann transport, 3 runs (5 atoms, 6 bands): from 41 s to 79 s (both of those: 1,760 irreducible k-points) on 4 vCPUs (AMD EPYC), summing to 2.8 min.", "BoltzTraP2, band interpolation and search for valleys (5 atoms, 6 bands, 425 irreducible k-points): 16 s on 4 vCPUs (AMD EPYC).", "Together these used 1.7 vCPU-hours."]}}